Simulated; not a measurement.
{"formula": "LiMoS2", "space_group": "P-1", "property": "electronic permittivity and Born charges", "method": {"name": "HSE06 perturbation theory, with the ions held, on the structure from r²SCAN", "program": "dft", "known_error": "In our tests of HSE06 on 19 crystals without moments, the electronic permittivity was typically 2% from the measured one, and at worst 35% too low."}, "notes": ["The indices and the reflectance, at normal incidence, hold well below the gap and above the vibrations, and the polarisability is by Clausius and Mossotti's relation. A single permittivity is a mean over directions, and the single index and the reflectance follow from the mean electronic permittivity. The principal indices are listed lowest first, and the birefringence is their spread.", "Tensors have x along a and y in the plane of a and b, and a Born tensor is that of the atom at its site's listed position, with a row for each direction of the field. An element's sites are numbered in the structure's order.", "The structure's stability wasn't tested in HSE06.", "The remaining notes are on the crystal's structure and ground state.", "The gap in r²SCAN is typically 20 to 30% too narrow, by our tests."], "caution": "Some of these results are doubtful; see the notes after them.", "structure": {"cell": {"a": 6.261, "b": 6.646, "c": 6.774, "alpha": 61.05, "beta": 89.86, "gamma": 89.76}, "sites": [["Li", "2i", 0.0093, 0.4816, 0.2904], ["Li", "2i", 0.0209, 0.9903, 0.2596], ["Mo", "2i", 0.4965, 0.942, 0.808], ["Mo", "2i", 0.4999, 0.508, 0.7911], ["S", "2i", 0.2272, 0.6558, 0.931], ["S", "2i", 0.2545, 0.1817, 0.8958], ["S", "2i", 0.2804, 0.1535, 0.4294], ["S", "2i", 0.3, 0.678, 0.4091]], "relaxed_in": "r²SCAN", "starting_structure": "a calculated one from the Materials Project"}, "values": {"electronic_permittivity": 11.4, "refractive_index": 3.38, "principal_refractive_indices": [2.563, 3.38, 4.043], "birefringence": 1.48, "reflectance_below_the_gap": 0.296, "electronic_polarisability_Å3_per_formula_unit": 11.4, "electronic_permittivity_tensor": [[6.59, -0.12, -0.27], [-0.12, 16.3, 0], [-0.27, 0, 11.4]], "born_charges_e": [{"site": "Li1", "mean": 1.39, "tensor": [[2.09, -0.01, 0.01], [-0.02, 1.06, -0.04], [-0.11, 0.04, 1.02]]}, {"site": "Li2", "mean": 1.39, "tensor": [[2.09, 0, 0.01], [0.02, 1.02, 0.03], [-0.13, -0.06, 1.07]]}, {"site": "Mo1", "mean": -0.2, "tensor": [[0.14, 0.13, 0.04], [-0.27, -1.24, -0.45], [0.12, -0.23, 0.5]]}, {"site": "Mo2", "mean": 0.68, "tensor": [[0.27, -0.03, -0.12], [0.06, 0.67, 0.08], [-0.2, -0.03, 1.09]]}, {"site": "S1", "mean": -0.47, "tensor": [[-1.17, 0.09, -0.05], [0.21, -0.1, -0.02], [-0.26, 0.04, -0.12]]}, {"site": "S2", "mean": -0.41, "tensor": [[-1.04, -0.12, -0.13], [-0.04, -0.02, 0.14], [-0.35, 0.13, -0.18]]}, {"site": "S3", "mean": -1.0, "tensor": [[-1.15, -0.01, 0.09], [0.22, -0.21, 0.47], [0.49, 0.09, -1.65]]}, {"site": "S4", "mean": -1.38, "tensor": [[-1.23, -0.05, 0.16], [-0.18, -1.19, -0.22], [0.45, 0.02, -1.73]]}]}, "ground_state": {"method": "r²SCAN", "program": "dft", "energy_above_hull_meV_per_atom": 12, "magnetic_order": "none"}, "notes_on_the_results": {"notes": ["Where the gap without exact exchange is narrow or closed, as it is here, HSE06's electronic permittivity can be far off."]}, "run_times": {"this_property": ["HSE06 single point (16 atoms, 36 k-points): 20 s on 16 vCPUs (AMD EPYC).", "HSE06 DFPT permittivity and Born charges with their ground state (16 atoms, 36 k-points, further k-points of its own for the field's response): 2.2 min on 32 vCPUs (AMD EPYC).", "Together these used 76 vCPU-minutes."]}}